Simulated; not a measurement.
{"formula": "C11H8N4", "space_group": "P2_1/m", "property": "spin–orbit splittings at the band edges", "method": {"name": "r²SCAN with spin–orbit coupling", "program": "dft", "known_error": "In our tests on 11 semiconductors with no atom heavier than tellurium, r²SCAN's split-off energies were typically 5% under the measured ones (in Carrier and Wei, arXiv:cond-mat/0403409), while its gaps are usually too narrow, and its spin splittings have had only one test against measurement (Sakano et al., arXiv:1205.3005)."}, "notes": ["The bands, and so the gap, were made self-consistent with spin–orbit coupling, with no atom moved.", "The crystal has an inversion, which with time reversal keeps every level twofold, so no band's spins are split.", "Coordinates of k are in the reciprocal axes of the conventional cell."], "caution": "The crystal's structure or ground state is in some doubt; see the notes after the results.", "values": {"r²SCAN_gap_without_the_coupling_eV": 1.15, "r²SCAN_gap_with_the_coupling_eV": 1.15, "valence_top_at": "near k = (0.14, 0, −0.33)", "conduction_bottom_at": "zone-boundary point k = (0.5, 0, 0)", "valence_spin_splitting_meV": 0, "valence_spin_splitting_coefficient_α_eV_Å": 0, "conduction_spin_splitting_meV": 0, "conduction_spin_splitting_coefficient_α_eV_Å": 0}, "structure": {"cell": {"a": 3.788, "b": 13.037, "c": 9.004, "beta": 99.17}, "sites": [["C", "2e", 0.1151, 0.25, 0.1266], ["C", "4f", 0.0248, 0.6544, 0.9675], ["C", "4f", 0.2298, 0.6981, 0.1085], ["C", "4f", 0.3776, 0.1983, 0.6416], ["C", "4f", 0.4124, 0.5203, 0.6759], ["C", "4f", 0.4226, 0.6417, 0.2335], ["H", "2e", 0.406, 0.25, 0.1518], ["H", "2e", 1.0208, 0.25, 0.2349], ["H", "4f", 0.1877, 0.1032, 0.0087], ["H", "4f", 0.1969, 0.606, 0.9101], ["H", "4f", 0.2242, 0.1554, 0.5501], ["N", "4f", 0.2671, 0.586, 0.6018], ["N", "4f", 0.4118, 0.5413, 0.2238]], "relaxed_in": "r²SCAN+rVV10", "starting_structure": "a measured one from the Crystallography Open Database"}, "ground_state": {"method": "r²SCAN+rVV10", "program": "dft", "energy_above_hull_meV_per_atom": 311, "magnetic_order": "none"}, "notes_on_the_results": {"notes": ["Without the coupling, neither edge is a threefold level that lies clear of the other bands, so no split-off energy is given.", "The remaining notes are on the crystal's structure and ground state.", "Its volume ends 8% smaller and its cell's a ends 6% shorter than in the measured structure from which it began. The calculation leaves out thermal and zero-point expansion.", "In our tests on crystals of molecules, so narrow a gap in r²SCAN+rVV10 was typically 25 to 40% narrower than HSE06's, which may itself be too narrow."]}, "run_times": {"this_property": ["r²SCAN single point (46 atoms, 20 k-points): 10 s on 4 vCPUs (AMD EPYC).", "r²SCAN single point (46 atoms, 96 k-points): 11 s on 16 vCPUs (AMD EPYC).", "r²SCAN single point with band energies, 3 runs (46 atoms, 20 k-points): from 6 s (bands at 36 k-points) to 15 s (bands at 80 k-points) on 16 vCPUs (AMD EPYC), summing to 27 s.", "r²SCAN+SOC single point with band energies (46 atoms, 20 k-points, with a search for the band edges over many further k-points): 17 s on 16 vCPUs (AMD EPYC).", "Together these used 15 vCPU-minutes."]}}